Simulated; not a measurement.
{"formula": "K2Ni(CO3)2·4H2O", "space_group": "P2_1/c", "property": "lattice thermal conductivity", "of": {"temperature_K": 300}, "method": {"name": "the phonons' Boltzmann equation with three-phonon, four-phonon and isotope scattering but none by spins, and wave-like tunnelling between branches, on forces from r²SCAN+U+rVV10", "program": "The DFT code, and phono3py 4.13, with our own scripts for the force constants, the four-phonon rates and the isotopes' scattering", "known_error": "In our test of r²SCAN near 300 K on 44 crystals that are bonded in three dimensions, it lay typically 13% above single crystals' measured values and 50% above polycrystals', and one in ten was off by a factor of 2. None of those was a metal or a magnet, or held hydrogen. Our first tests had four-phonon rates from the quartic constants alone. With this record's method, on r²SCAN's or r²SCAN+rVV10's forces from the DFT code, 68 crystals' conductivities near 300 K lay a median of 12% above their measured values, and missed them by a factor of 1.3 on average. Most of those have no molecular ion."}, "notes": ["The conductivity is a mean over directions, for the perfect lattice as it is at 0 K, whether or not that survives to this temperature.", "The force constants were fitted to the forces in 70 randomly displaced supercells, with Born charges found by perturbation theory with PBEsol+U, on the crystal as relaxed in that, with a U of 6.2 eV on Ni.", "The forces are those of the ferromagnetic state that was calculated, at 0 K. Heat that the spins carry is left out, and so is their scattering of phonons. That scattering would lower the lattice's part, above all where the spins are disordered. In our test at 300 K, MnF₂, MnO and MnTe, and NiO and Fe₂O₃ with a U, came out at 0.7 to 1.4 times their measured conductivities, but Cr₂O₃ at 3.4 times.", "The strongest bonds set the cubic forces' share, which says little of a loosely held atom.", "The carriers' medians are weighted by the heat that each mode carries, and that of the free path needn't be the product of the other two. These medians follow whichever modes still carry the heat, so more scattering can raise them.", "Branches are counted from the lowest at each wavevector.", "The phonons' mesh has 105 wavevectors, and a listed mode's share of the heat is that of all its equivalent wavevectors together. The modes nearest Γ also stand for the longer waves that the mesh misses, so their shares, and those of the lowest frequencies, depend on the mesh.", "Tunnelling between branches is in the conductivity, and is left out of the shares of the heat and of the medians.", "Hydrogen's zero-point motion is large, and its effect on the force constants is left out. In our test, r²SCAN gave LiH 1.5 times its measured conductivity, and NaH 3 times a pressed pellet's.", "An element's sites are numbered in the order in which the structure lists them.", "The heat capacity and the diffusivity too are the vibrations' alone.", "Wavevectors q are in the reciprocal axes of the conventional cell.", "The remaining notes are on the crystal's structure and ground state.", "In our tests on oxides of divalent Mn or Ni, the gap in r²SCAN with a U was mostly too narrow, by up to 1.8 eV.", "r²SCAN+U+rVV10 can choose the wrong magnetic order, or give one to a crystal that really has none."], "caution": "Some of these results are doubtful; see the notes after them.", "values": {"conductivity_W_per_m_K": 1.5, "conductivity_by_axis_W_per_m_K": {"a": 1.3, "b": 1.6, "c": 1.5}, "principal_conductivities_W_per_m_K": [1.2, 1.6, 1.7], "isotopically_pure_conductivity_W_per_m_K": 1.5, "conductivity_in_100_nm_grains_W_per_m_K": 1.4, "conductivity_by_axis_within_one_100_nm_grain_W_per_m_K": {"a": 1.1, "b": 1.4, "c": 1.4}, "frequency_below_which_heat_is_carried_in_100_nm_grains_cm-1": {"50%": 49, "90%": 155}, "percent_of_heat_by_the_lowest_three_branches_in_100_nm_grains": 61, "lattice_thermal_diffusivity_mm2_per_s": 0.69, "isochoric_heat_capacity_MJ_per_m3_K": 2.21, "heat_carriers": {"median_free_path_nm": 8.9, "median_speed_km_per_s": 2.0, "median_lifetime_ps": 4.7, "percent_of_heat_capacity_that_carries_half_the_heat": 0.87}, "frequency_below_which_heat_is_carried_cm-1": {"50%": 43, "90%": 144}, "percent_of_heat_by_frequency_cm-1": {"0 to 20": 7, "20 to 40": 39, "40 to 60": 20, "60 to 80": 10, "80 to 100": 6, "100 to 120": 4, "120 to 140": 3, "140 to 160": 3, "160 to 180": 2, "180 to 200": 1, "over 200": 4}, "percent_of_heat_by_branch": {"1": 24, "2": 26, "3": 17, "4": 5, "5": 4, "6": 2, "7 to 138": 23}, "modes_that_carry_the_most_heat": [{"branch": 1, "at": "q = (0, 0, 1/3)", "equivalent_wavevectors": 2, "frequency_cm-1": 25, "speed_km_per_s": 2.9, "lifetime_ps": 14, "percent_of_heat": 4.5}, {"branch": 3, "at": "q = (0, 1/7, 0)", "equivalent_wavevectors": 2, "frequency_cm-1": 38, "speed_km_per_s": 4.6, "lifetime_ps": 8.5, "percent_of_heat": 4.5}, {"branch": 2, "at": "q = (1/5, 0, −1/3)", "equivalent_wavevectors": 2, "frequency_cm-1": 27, "speed_km_per_s": 3.1, "lifetime_ps": 12, "percent_of_heat": 4.4}, {"branch": 3, "at": "q = (1/5, 0, 0)", "equivalent_wavevectors": 2, "frequency_cm-1": 49, "speed_km_per_s": 4.0, "lifetime_ps": 5.7, "percent_of_heat": 3.2}, {"branch": 1, "at": "q = (0, 1/7, 0)", "equivalent_wavevectors": 2, "frequency_cm-1": 15, "speed_km_per_s": 2.0, "lifetime_ps": 32, "percent_of_heat": 3.2}, {"branch": 2, "at": "q = (1/5, 0, 0)", "equivalent_wavevectors": 2, "frequency_cm-1": 22, "speed_km_per_s": 1.9, "lifetime_ps": 22, "percent_of_heat": 2.8}, {"branch": 2, "at": "q = (0, 1/7, 0)", "equivalent_wavevectors": 2, "frequency_cm-1": 20, "speed_km_per_s": 2.4, "lifetime_ps": 17, "percent_of_heat": 2.5}, {"branch": 2, "at": "q = (1/5, 1/7, −1/3)", "equivalent_wavevectors": 4, "frequency_cm-1": 36, "speed_km_per_s": 2.3, "lifetime_ps": 7.4, "percent_of_heat": 2.5}], "heat_capacity_weighted_anharmonic_linewidth_percent_of_frequency": 3.8, "cubic_forces_at_classical_thermal_displacements_percent_of_harmonic": 17, "four_phonon_percent_of_heat_carrying_phonons_scattering": 10, "tunnelling_percent_of_conductivity": 36}, "structure": {"cell": {"a": 6.586, "b": 6.122, "c": 12.02, "beta": 112.05}, "sites": [["K", "4e", 0.2329, 0.1367, 0.3156], ["Ni", "2a", 0, 0, 0], ["H", "4e", 0.1917, 0.654, 0.3602], ["H", "4e", 0.2032, 0.696, 0.9736], ["H", "4e", 0.3074, 0.1873, 0.5703], ["H", "4e", 0.429, 0.0905, 0.108], ["C", "4e", 0.2563, 0.6442, 0.1723], ["O", "4e", 0.101, 0.7224, 0.4012], ["O", "4e", 0.1212, 0.6948, 0.6493], ["O", "4e", 0.301, 0.1568, 0.0454], ["O", "4e", 0.3179, 0.5499, 0.2751], ["O", "4e", 0.3298, 0.5757, 0.0927]], "relaxed_in": "r²SCAN+U+rVV10 (U = 2.4 eV on Ni)", "starting_structure": "a measured one from the Crystallography Open Database"}, "ground_state": {"method": "r²SCAN+U+rVV10", "program": "dft", "energy_above_hull_meV_per_atom": 0, "magnetic_order": "ferromagnetic", "kind_of_order_is_decided_in_this_method": false}, "notes_on_the_results": {"notes": ["The isotopes' scattering is by Tamura's formula, with each atom's density of modes from our own sum over 7,246 wavevectors, in place of phono3py's widths.", "The four-phonon rates are our own sum of the golden rule. Beside the quartic constants, their amplitude has the cubic ones in second order, which cancel much of the quartic term where stiff bonds swing.", "Resonances, which the three-phonon rates already count, are subtracted from the four-phonon ones, and a rate that then falls below zero is set to zero.", "The direction of the lowest principal value lies 17° from a.", "The conductivity along c may not be converged, since the mesh of phonons has no more wavevectors along c than the coarser one that checks it.", "The conductivity would be 8% higher without four-phonon scattering, and unchanged in the relaxation-time approximation.", "Our own correction for the longest sound waves, which phono3py's mesh samples poorly, gives 12% of the conductivity.", "The grains' walls are taken to scatter every phonon. The conductivity in grains includes 0.55 W/(m K) of tunnelling, which was calculated again with the walls' scattering added to the modes' widths. The values by axis within one grain include tunnelling.", "Tunnelling isn't calculated again for the mean values without four-phonon scattering and with one isotope of each element, but is held at 0.55 W/(m K).", "By the fitted force constants, the lowest optical mode at Γ is 60 cm⁻¹, with 39% of its kinetic energy on O (13% on O3), 32% on K and 26% on Ni; and the lowest mode of the waves that double the cell, at q = (1/2, 0, 0), is 27 cm⁻¹, moving the atoms mostly along c, with 48% of its kinetic energy on O (11% on O4 and 10% on O1), 25% on K and 18% on Ni. Under 40 cm⁻¹ the fit can be off by tens of cm⁻¹, and can hide a weak instability. A mode can be low because its atoms are heavy, so these shares needn't show which atom is held most loosely.", "In its harmonic spectrum, by frozen waves, a mode at Γ or on the zone's boundary is too soft, beside the calculation's noise, to be sure of its frequency or that it's real.", "The remaining notes are on the crystal's structure and ground state.", "The magnetic order is undecided, since the lowest states are too close to rank with confidence."]}, "run_times": {"this_property": ["Drawing of randomly displaced supercells: 6 s on 4 vCPUs (AMD EPYC).", "r²SCAN+U+rVV10 single point, 74 runs (spin-polarised): from 10 s (138 atoms, 2 k-points) to 2.6 min (230 atoms, 6 k-points) on 16 vCPUs, summing to 63 min.", "PBEsol+U single point, 2 runs (46 atoms, spin-polarised): 13 s (24 k-points) and 23 s (90 k-points) on 16 vCPUs (Intel Xeon).", "PBEsol+U relaxation (46 atoms, 24 k-points, spin-polarised, 8 steps): 31 s on 16 vCPUs (Intel Xeon).", "PBEsol+U single point with band energies, 2 runs (46 atoms, 90 k-points, spin-polarised): 55 s (bands at 20 k-points) and 83 s (bands at 76 k-points) on 16 vCPUs (Intel Xeon).", "PBEsol+U DFPT permittivity and Born charges with their ground state (46 atoms, 24 k-points, further k-points of its own for the field's response, spin-polarised): 2.1 min on 16 vCPUs (Intel Xeon).", "phono3py and our own script, phonon Boltzmann transport with three-phonon scattering and randomly sampled four-phonon processes, after a fit of force constants to given forces (46 atoms, 105 three-phonon q-points): 49 min on 16 vCPUs (Intel Xeon).", "Together these used 31 vCPU-hours."]}}